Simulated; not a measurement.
{"formula": "YAl3C3", "space_group": "P6_3/mmc", "property": "vacancy", "of": {"defect": "Y vacancy", "charge": 0}, "method": {"name": "r²SCAN supercell, relaxed in a fixed cell", "program": "dft", "known_error": "In 25 pure metals the vacancy's energy was 0.3 eV from the measured one on average and up to 1.1 eV off, and five vacancies other than O's in compounds with a gap were 0.2 to 1.1 eV too low; no alloy or metallic compound was checked, and of magnetic compounds only two oxides, whose O vacancies were 0.3 and 0.9 eV too high."}, "notes": ["Only the neutral defect was calculated, though in a crystal with a gap a charged one may cost less.", "The remaining notes are on the crystal's structure and ground state.", "In an intermetallic compound, boride, carbide or silicide of a transition metal, the gap in r²SCAN can be too wide as well as too narrow."], "structure": {"cell": {"a": 3.421, "c": 17.275}, "sites": [["Y", "2a", 0, 0, 0], ["Al", "2c", "1/3", "2/3", 0.25], ["Al", "4f", "1/3", "2/3", 0.6342], ["C", "2d", "1/3", "2/3", 0.75], ["C", "4f", "1/3", "2/3", 0.0935]], "relaxed_in": "r²SCAN", "starting_structure": "a calculated one from the Materials Project"}, "values": {"formation_energy_with_its_atom_put_in_its_element_eV": null, "element_as": null, "change_of_net_moment_muB": null}, "ground_state": {"method": "r²SCAN", "program": "dft", "energy_above_hull_meV_per_atom": 0, "magnetic_order": "none"}, "notes_on_the_results": {"notes": ["Its energy isn't settled. The electrons or holes that it frees crowd the bands of so small a supercell, which can make its energy far too high. In a supercell of 126 atoms that repeats every 10.3 Å, the calculation gave 4.88 eV for the vacancy, against hcp Y (space group P6_3/mmc, ferromagnetic in r²SCAN, unlike the real metal; the moments lower that metal by about 40 meV per Y atom). That is after 1.00 eV was taken off, by an estimate, for electrons or holes that crowd the bands. The vacancy is set against the supercell relaxed without it, which lies 0.08 eV under the undistorted crystal. A lone vacancy's energy in this crystal may be very different, so nothing here counts as a value. A learned potential (PET-OMat) gave DFT its first guess."]}, "run_times": {"this_property": ["The learned potential PET-OMat, relaxations of a supercell with a vacancy (125 atoms, 1 defect position): 2.6 min on 16 vCPUs (AMD EPYC).", "r²SCAN relaxation in a fixed cell, 2 runs (18 k-points): 49 s (125 atoms, 5 steps) and 61 s (126 atoms, 6 steps) on 16 vCPUs (AMD EPYC).", "r²SCAN single point, 5 runs: from 29 s (125 atoms, 18 k-points) to 60 s (125 atoms, 18 k-points, spin-polarised) on 16 vCPUs (AMD EPYC), summing to 3.6 min.", "r²SCAN single point, 2 runs (14 atoms): 6 s (162 k-points) and 9 s (432 k-points) on 4 vCPUs (AMD EPYC).", "Together these used 2.2 vCPU-hours.", "Its runs, timed or not, include those on the perfect crystal, but not any shared ones behind its element's energy."]}}